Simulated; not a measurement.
{"formula": "Bi4Te3S3", "space_group": "R3m", "property": "electronic permittivity and Born charges", "method": {"name": "HSE06 perturbation theory, with the ions held, on the structure from r²SCAN+rVV10", "program": "dft", "known_error": "In our tests of HSE06 on 19 crystals without moments, the electronic permittivity was typically 2% from the measured one, and at worst 35% too low."}, "notes": ["The structure's stability wasn't tested in HSE06.", "The remaining notes are on the crystal's structure and ground state.", "Without spin–orbit coupling, the gap in r²SCAN+rVV10 of a compound of Pb, Bi or Po can be far wider than the real one, as it is in PbTe and Bi₂Te₃.", "With spin–orbit coupling a gap in r²SCAN+rVV10 is usually too narrow, so it needn't be nearer the real one than the gap without."], "caution": "Some of these results are doubtful; see the notes after them.", "structure": {"cell": {"a": 4.197, "c": 59.633}, "sites": [["Bi", "3a", 0, 0, 0], ["Bi", "3a", 0, 0, 0.1013], ["Bi", "3a", 0, 0, 0.4937], ["Bi", "3a", 0, 0, 0.6072], ["Te", "3a", 0, 0, 0.1907], ["Te", "3a", 0, 0, 0.4046], ["Te", "3a", 0, 0, 0.9103], ["S", "3a", 0, 0, 0.3038], ["S", "3a", 0, 0, 0.689], ["S", "3a", 0, 0, 0.7979]], "relaxed_in": "r²SCAN+rVV10", "starting_structure": "a calculated one from the Materials Project"}, "values": {"electronic_permittivity": null, "refractive_index": null, "principal_refractive_indices": null, "birefringence": null, "reflectance_below_the_gap": null, "electronic_polarisability_Å3_per_formula_unit": null, "electronic_permittivity_tensor": null, "born_charges_e": null}, "ground_state": {"method": "r²SCAN+rVV10", "program": "dft", "energy_above_hull_meV_per_atom": 14, "magnetic_order": "none"}, "notes_on_the_results": {"notes": ["The numbers that follow are only as calculated, and are too unsure to count as results. The response to a field didn't converge with the k-points of our usual mesh, and no finer one was run.", "Electronic permittivity ε∞, with the ions held: 16.48 in the plane of a and b and 10.01 along c, with a mean of 14.32. Well below the gap and above the vibrations, the mean gives a refractive index of 3.784, and the birefringence is 0.895, with the lower index for a field along c.", "Born charges in e, as means over directions, with their range over an element's sites: Bi +4.70 to +5.83, Te −2.60 to −2.01, S −5.25 to −3.62.", "Where the gap without exact exchange is narrow or closed, as it is here, HSE06's electronic permittivity can be far off.", "Spin–orbit coupling closes the gap in r²SCAN+rVV10, so these values, which leave it out, may be far off."]}, "run_times": {"this_property": ["HSE06 single point (10 atoms, 49 k-points): 33 s on 16 vCPUs (AMD EPYC).", "HSE06 DFPT permittivity and Born charges with their ground state (10 atoms, 49 k-points): 27 min on 32 vCPUs (AMD EPYC).", "Together these used 14 vCPU-hours."]}}